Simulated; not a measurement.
{"fragment": "cyclo[C(CH3)(SiCl)CHCHCHCH]", "formula": "SiC6H7Cl", "face": "PtSi(011)", "about": "Part of a network of reactions for the thermal atomic layer deposition of PtSi on itself. The slab was cut from the crystal at rev-vdW-DF2's lattice (a = 5.657, b = 3.626, c = 5.967 Å), and is 8.2 Å thick, with its lowest 50% of atoms held and Si outermost. In rev-vdW-DF2 it had the lowest surface energy of 37 endings of 9 low-index faces that aren't polar, each in its smallest cell, at chemical potentials midway between those of the film's equilibria with its two neighbouring solids. In rev-vdW-DF2's tests of this slab with Cl, CO and an adatom, a finer k-mesh than the energies' moved an energy of adsorption by up to 0.02 eV (1.4%), and more held layers by 0.11 eV (9.7%), where the percentages are of those energies' mean size.", "method": "Plane-wave PAW DFT. rev-vdW-DF2 made the structures and vibrations, from starts that learned potentials proposed, and r²SCAN+rVV10, optB88-vdW and RPBE are single points on those structures. optB88-vdW is close kin to rev-vdW-DF2, so their agreement shows little, and RPBE has no dispersion, so it binds large fragments too weakly. A star marks what is adsorbed. Each fragment is alone in its cell on a clean face, where a film that grows is crowded and rough. Energies are electronic, with no zero-point energy unless they say so. The slab is Pt48Si48, with its lowest 48 atoms held, in a cell of 1.58 nm² by 25 Å, with a dipole correction. Its k-mesh is 2×2 shifted for structures and 2×2 shifted for energies, which are extrapolated from a Gaussian smearing of 0.2 eV. Each energy had a search for lower electronic states. rev-vdW-DF2's also tested for a magnet, and the other methods have spin only where it found one. Free molecules and solids were relaxed in rev-vdW-DF2 too, in cells and meshes of their own, and each method has one cutoff for them and the slab. Atoms count as bonded within 1.22 times the sum of their covalent radii plus 0.1 Å, and hollows of different stacking aren't told apart. Wavenumbers are with the slab held still, so by the reduced mass the stretch of a bond to one of its atoms is too low, by up to about half where that atom is much the lighter.", "search": "The learned potential PET-MAD relaxed 112 starts, which were made by docking it at random sites. It then tried 96 changes to the lowest. Another learned potential relaxed 144 more starts. DFT relaxed 5 of the proposed structures.", "known_errors": ["Against 9 binding energies of H, O and small molecules on Ru, Rh and Ir, derived from measurements, the mean absolute error was 0.33 eV (29% of the mean size) in rev-vdW-DF2, 0.49 (43%) in r²SCAN+rVV10, 0.33 (29%) in optB88-vdW and 0.29 (25%) in RPBE. In rev-vdW-DF2, all of them were too strong. RPBE's error is mostly that of NH₃ and two alkanes, which it binds too weakly or not at all. In rev-vdW-DF2, 7 differences between them of over 0.2 eV (0.61 on average) were 25% off, and 100% had the right sign. So rev-vdW-DF2 missed our pass mark (0.2 eV and 25%, with differences under 50% off and 85% right in sign). Trends between faces are barely tested. No measured case had a halogen, a precursor or a large ligand, or was on Mo or a compound.", "A random 75 early fragments were searched again, about three times as hard and from another seed. In rev-vdW-DF2 that found a state over 0.1 eV lower (3% of a mean formation energy) in 6 of them, by at most 0.8 eV. The larger ones among them had had about 50 to 65 starts on PET-MAD, where later ones have 112."], "first_starts_that_became_something_else_on_PET-MAD": {"[CH3][C]12[CH][CH][CH][CH]1[Si]2[Cl]*": 23, "cyclo[C(CH3)CH(SiCl)CHCHCH]*": 4, "[CH3][C]1[CH][CH][CH]2[CH]1[Si]2[Cl]*": 2, "[CH3][C]12[CH][CH][CH][CH]1[Si]2* + Cl*": 2, "others": 5}, "formation_energy_eV": {"reaction": "6 CH4(g) + SiH4(g) + HCl(g) → cyclo[C(CH3)(SiCl)CHCHCHCH]* + 11 H2(g)", "rev-vdW-DF2": 3.82, "r²SCAN+rVV10": 4.37, "optB88-vdW": 3.8, "RPBE": 6.22, "range": "2.42 eV, 53% of their mean size (0.57 eV without RPBE)", "signs": "agree"}, "in_rev-vdW-DF2": {"bonded": "Si to 1 Pt and 1 Si; C to 1 Si (×2)", "bonds_to_the_slab_Å": {"Si6–Pt(s)": [2.46], "Si6–Si(s)": [2.48], "C12–Si(s)": [1.95], "C14–Si(s)": [1.95]}, "own_bonds_Å": {"C1–C5": 1.54, "C5–Si6": 2.0, "Si6–Cl7": 2.11, "C5–C8": 1.5, "C8–C10": 1.34, "C10–C12": 1.49, "C5–C14": 1.57, "C12–C14": 1.57}, "bader_charge_e": -0.79, "bader_charges_e": {"C1": 0.03, "C5": -0.51, "Si6": 1.55, "Cl7": -0.75, "C8": -0.05, "C10": -0.04, "C12": -0.58, "C14": -0.59}, "work_function_eV": {"clean": 5.07, "with_it": 4.66}, "d_band_centre_of_the_bonded_atoms_when_clean_eV": -3.52, "largest_move_of_a_slab_atom_Å": 0.77, "poses_and_their_eV_above_it_on_the_structures_mesh": [["Si to 1 Pt and 1 Si; C to 1 Si (×2)", 0.0], ["Si to 2 Pt; C to 1 Si (×2)", 0.16], ["Si to 1 Pt and 1 Si; C to 1 Si (×2)", 0.18], ["Si to 1 Pt and 1 Si; C to 1 Si (×2)", 0.2], ["Si to 2 Pt and 1 Si; C to 1 Si (×2)", 0.26]], "structure_Å": "C1 0.00 0.00 3.78; H2 0.99 -0.30 4.15; H3 -0.76 -0.46 4.43; H4 -0.08 1.09 3.87; C5 -0.24 -0.47 2.33; Si6 1.17 0.34 1.16; Cl7 2.43 1.47 2.42; C8 -0.15 -1.96 2.24; H9 0.78 -2.50 2.46; C10 -1.32 -2.55 1.96; H11 -1.48 -3.63 1.88; C12 -2.41 -1.57 1.71; H13 -3.27 -1.70 2.39; C14 -1.72 -0.17 1.90; H15 -2.23 0.39 2.70; Pt(s) 0.21 1.72 -0.64; Si(s) 2.65 -1.28 0.02; Si(s) -3.16 -1.77 -0.08; Si(s) -1.87 0.87 0.27"}, "notes_on_the_results": {"doubts": ["It moves an atom of the slab by 0.77 Å, so it doesn't simply lie on the face as that was cut."]}, "run_times": ["a search for a fragment's poses with the learned potential PET-MAD (111 atoms): 871 s on 16 vCPUs (AMD EPYC).", "relaxations with a learned potential, and not DFT (111 atoms): 25 s on one shared H100.", "rev-vdW-DF2 relaxation of a slab, 6 runs (96 to 111 atoms): 43 to 168 s each on 16 vCPUs (AMD EPYC).", "rev-vdW-DF2 single point on a slab, with a search for lower electronic states, 3 runs (96 to 111 atoms): 25 to 295 s each on 16 vCPUs (AMD EPYC).", "r²SCAN+rVV10 single point on a slab, with a search for lower electronic states, 2 runs (96 to 111 atoms): 137 to 549 s each on 16 vCPUs (AMD EPYC, Intel Xeon).", "optB88-vdW single point on a slab, with a search for lower electronic states, 2 runs (96 to 111 atoms): 42 to 134 s each on 16 vCPUs (AMD EPYC, Intel Xeon).", "RPBE single point on a slab, with a search for lower electronic states, 2 runs (96 to 111 atoms): 25 to 28 s each on 16 vCPUs (AMD EPYC).", "rev-vdW-DF2 force constants of an adsorbate by finite differences in the DFT code, 3 runs (111 atoms): 637 to 835 s each on 16 vCPUs (AMD EPYC)."]}